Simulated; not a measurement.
{"series": "Guests making the same hops into vacancies of amorphous Zr₄₁Si₁₁N₄₈, in which only the guest changes", "guest": "Sb", "host": "amorphous Zr₄₁Si₁₁N₄₈", "what": "One Sb atom on a site of Zr, hopping into a vacancy of that site's element beside it. A real glass needn't diffuse by vacancies, which can close up, above all when it's warm.", "method": "Plane-wave PAW DFT in our DFT code, in neutral cells at the host's own lattice, with a Gaussian smearing of 0.1 eV and no vibrational terms. r²SCAN relaxed the atoms to about 0.025 eV/Å, and ran climbing-image elastic bands to 0.06, at the one k-point (¼, ¼, ¼) and without the program's default test that a top has only one unstable direction. Its energies are single points with a search for lower electronic states, on a shifted 2×2×2 mesh, with a smooth cutoff centred on 510 eV, and are extrapolated to no smearing. PBEsol and RPBE have the same structures, scaled to the host's volume in that functional, with no relaxation or search of their own, so a very low barrier can come out negative. They start from r²SCAN's state, or for a foreign guest from V to Ni afresh, with a moment on it.", "search": "The learned potential PET-MAD-S 1.6 tried 24 random vacancies, each with up to three of its nearest like atoms. 19 stayed open at both ends of a hop with a barrier, and each took its easiest such hop. r²SCAN ran 11 of them for the host's own atom, and these are among those that it confirmed. So they aren't a fair sample of all its sites, and probably favour that atom over a guest. A guest starts from that atom's band. The potential also relaxed three bowed paths for it, and r²SCAN ran the lowest that went another way, if that was about as low. Other neighbours' hops, and the vacancy's way back round the guest, weren't tried.", "definitions": "The substitution energy is that of exchanging a host atom for the guest, with both elements as reservoirs. It and the binding count from any lower state to which the host relaxed once its atom was put back (host_settled_by_eV). A vacancy's formation energy is against its own element too. The binding is positive where the guest makes the vacancy cheaper to form. The barrier is the path's top over its start. The activation over the host's own atom is the guest's barrier, less that atom's on the same hop and less the binding. An element's reference is its crystal, relaxed in each functional: rhombohedral Sb; hexagonal close-packed Zr. A rate is (kT/h) exp(−barrier/kT), with that prefactor assumed, for a guest that is already at the start. It ignores the hop back, and so is no rate of diffusion. Neighbours lie within 0.45 Å of the sum of the two covalent radii. Charges and volumes are Bader's, and are null where the program warned of unstable basins at or beside the guest, and for Be, whose charges proved erratic. Moments are Hirshfeld's, and in a host that is otherwise no magnet a small one on the cell alone may be an artefact. atoms_near lists those within 3.6 Å of the guest, by their x, y and z from it in Å. band is at the one k-point, and gives each image's distance of the guest from its start in Å, and its energy in eV. Of the other bands, an unfinished one was usually stopped as too high, so its top is no saddle, and one to no well ends under 0.05 eV below its top. band's_warnings are the program's own codes. estimated_change_at_a_relaxed_volume_eV comes from the pressures and the bulk modulus, and isn't included in any value.", "lab_check": "This sort of host hasn't been checked. In metallic glasses, changes between guests in the main method's mean activation over the host's own atom missed those in measured activation energies of diffusion by 105% of their size.", "known_errors": "Sites differ, and one guest's barriers in one host scatter by a median 60% of their mean. A missed path leaves a barrier too high. Twice as many bowed paths from another seed moved 48 barriers by a mean of 0.000 eV (0.0% of their mean size). Going from the one k-point to the mesh moved 1309 barriers of voids and vacancies by a mean of 0.05 eV (5% of their mean size), and a 3×3×3 mesh then moved 16 voids' barriers by a mean of 0.02 eV (1% of their mean size). VASP's r²SCAN, on the same structures, differed from 23 barriers by a mean of 0.005 eV (0.5% of their mean size). The test of a top's order left 13 voids' barriers unchanged, 12 of them in metallic glasses. Three more, in trial cells of nitrides, gave no comparison, as the repeat found a lower start. No larger cell was tried.", "the_host": {"cells": "3 periodic cells with no surface, chosen from four or five for a low energy and no strong Bragg peak, though so small a cell can be partly ordered or demixed. Learned potentials quenched them from the melt (NEP89, under 1 GPa, at about 100 and 500 K/ps; PET-MAD-S 1.6 at about 200 K/ps), with springs to keep hot anions from pairing. The learned PET-MAD-S 1.6 annealed each briefly and kept whichever of 430 or more local disturbances, swaps of unlike atoms among them, lowered it, and r²SCAN relaxed it to about zero stress. Such a glass can still settle further, and a deposited film can be more porous, less pure or crystalline.", "atoms_in_a_cell": {"N": 54, "Si": 12, "Zr": 46}, "in_r²SCAN_without_spin": {"density_g_cm3": 5.44, "one_cell's_rough_bulk_modulus_GPa": 140, "states_at_the_Fermi_level_per_eV_and_atom": 0.15}}, "over_the_hops": {"on_Zr_sites": {"substitution_energy_eV": {"count": 4, "mean": {"r²SCAN": 4.66, "PBEsol": 4.56, "RPBE": 4.3}, "r²SCAN's_range": [3.84, 5.39], "r²SCAN's_standard_error": 0.38, "methods'_agreement_beyond_0.05_eV": {"on_each_member's_sign": {"agree": 4, "disagree": 0}, "on_each_pair's_order": {"agree": 5, "disagree": 1}}}, "activation_over_the_host's_own_atom_eV": {"count": 2, "mean": {"r²SCAN": -1.23, "PBEsol": -1.62, "RPBE": -1.18}, "r²SCAN's_range": [-1.66, -0.79], "r²SCAN's_standard_error": 0.44, "methods'_agreement_beyond_0.05_eV": {"on_each_member's_sign": {"agree": 2, "disagree": 0}, "on_each_pair's_order": {"agree": 1, "disagree": 0}}}}}, "hops": [{"hop": 1, "cell": 1, "between_sites_of": "Zr", "doubts": ["Some of these results are doubtful; see the notes after them."], "substitution_energy_eV": {"r²SCAN": 3.84, "PBEsol": 3.72, "RPBE": 3.62}, "activation_over_the_host's_own_atom_eV": {"r²SCAN": -1.66, "PBEsol": -1.84, "RPBE": -1.69}, "barrier_of_the_host's_own_atom_eV": {"r²SCAN": 2.61, "PBEsol": 2.78, "RPBE": 2.51}, "vacancy's_formation_energy_with_no_guest_eV": {"r²SCAN": 1.91, "PBEsol": 2.04, "RPBE": 1.53}, "in_r²SCAN": {"with_no_vacancy": {"distance_from_the_site_Å": 0.7, "neighbours": {"N": {"count": 2, "shortest_Å": 2.11, "mean_Å": 2.11}, "Si": {"count": 1, "shortest_Å": 2.7, "mean_Å": 2.7}, "Zr": {"count": 6, "shortest_Å": 3.07, "mean_Å": 3.32}}, "charge_e": 0.61, "volume_Å³": 24.1, "moment_μB": 0.0}, "at_the_start": {"neighbours": {"N": {"count": 2, "shortest_Å": 2.12, "mean_Å": 2.14}, "Si": {"count": 1, "shortest_Å": 2.64, "mean_Å": 2.64}, "Zr": {"count": 3, "shortest_Å": 3.09, "mean_Å": 3.18}}, "charge_e": 0.73, "volume_Å³": 24.6, "moment_μB": 0.0, "atoms_near": "N -0.83 -0.69 1.83; N 0.88 -1.94 -0.36; Si -2.07 -1.15 -1.17; N 1.14 2.24 -1.57; N -2.59 1.57 0.33; Zr -0.25 -2.82 1.24; Zr 1.92 2.50 0.30; Zr -1.94 1.38 2.26"}, "at_the_top": {"neighbours": {"N": {"count": 2, "shortest_Å": 2.22, "mean_Å": 2.23}, "Zr": {"count": 5, "shortest_Å": 3.1, "mean_Å": 3.24}}, "charge_e": 0.58, "volume_Å³": 26.2, "moment_μB": 0.0, "cell's_moment_μB": 0.4, "atoms_near": "N -1.98 0.64 0.77; N 1.57 1.29 -0.96; N -0.46 -1.61 2.35; Zr -1.32 0.38 2.79; Zr -0.70 -0.68 -2.96; Si -1.79 -2.34 -1.12; Zr 2.64 1.53 0.83; N 1.40 -2.84 0.05; Zr -3.16 0.25 -0.93; Zr 2.74 0.17 -2.20; Si -0.28 3.05 1.82"}, "moving_most_across_the_top": "Si, 3.2 Å from the guest", "at_the_end": {"neighbours": {"N": {"count": 1, "shortest_Å": 2.13, "mean_Å": 2.13}, "Si": {"count": 1, "shortest_Å": 2.84, "mean_Å": 2.84}, "Zr": {"count": 5, "shortest_Å": 3.07, "mean_Å": 3.24}}, "charge_e": 0.05, "volume_Å³": 29.8, "moment_μB": 0.0}, "jump_Å": 2.1, "neighbours_left_behind": 4, "other_atoms_that_moved_over_1_Å": [], "band": [[0.0, 0.0], [0.3, 0.19], [0.8, 0.4], [0.9, 0.45], [1.2, 0.52], [1.5, 0.35], [1.9, 0.15], [2.1, 0.1]], "other_bands'_tops_eV": ["0.86"], "moved_with_spin": false, "rise_in_the_cell's_pressure_from_start_to_top_GPa": 0.08, "estimated_change_at_a_relaxed_volume_eV": {"barrier": 0.0}}, "notes_on_the_results": {"doubts": ["At the start, a host atom lies over 1 Å from its place in the hop of the host's own atom.", "At the end, a host atom lies over 1 Å from its place in the hop of the host's own atom."]}}, {"hop": 2, "cell": 2, "between_sites_of": "Zr", "left_the_site": "With no vacancy beside it, the guest slid 1.0 Å off the site.", "doubts": ["Some of these results are doubtful; see the notes after them."], "substitution_energy_eV": {"r²SCAN": 5.2, "PBEsol": 5.38, "RPBE": 4.84}, "activation_over_the_host's_own_atom_eV": {"r²SCAN": -0.79, "PBEsol": -1.4, "RPBE": -0.68}, "barrier_of_the_host's_own_atom_eV": {"r²SCAN": 2.05, "PBEsol": 2.2, "RPBE": 1.78}, "vacancy's_formation_energy_with_no_guest_eV": {"r²SCAN": 2.21, "PBEsol": 2.77, "RPBE": 2.02}, "in_r²SCAN": {"with_no_vacancy": {"distance_from_the_site_Å": 1.0, "neighbours": {"N": {"count": 2, "shortest_Å": 2.25, "mean_Å": 2.39}, "Si": {"count": 1, "shortest_Å": 2.53, "mean_Å": 2.53}, "Zr": {"count": 5, "shortest_Å": 2.94, "mean_Å": 3.09}}, "charge_e": 0.12, "volume_Å³": 24.0, "moment_μB": 0.0}, "at_the_start": {"neighbours": {"N": {"count": 5, "shortest_Å": 2.07, "mean_Å": 2.25}, "Si": {"count": 1, "shortest_Å": 2.78, "mean_Å": 2.78}, "Zr": {"count": 5, "shortest_Å": 3.04, "mean_Å": 3.19}}, "charge_e": 1.7, "volume_Å³": 15.0, "moment_μB": 0.0, "atoms_near": "N 1.01 -1.43 -1.10; N -0.26 -0.66 1.96; N 1.86 0.66 0.96; N -1.45 1.79 0.32; N 0.99 1.51 -1.79; Si -2.21 -0.96 -1.38; Zr -1.24 1.91 -2.01; Zr -1.11 1.31 2.62; Zr 1.83 -1.31 2.22; Zr 2.86 1.42 -0.77; Zr 1.23 -0.23 -3.06"}, "at_the_top": {"neighbours": {"N": {"count": 2, "shortest_Å": 2.0, "mean_Å": 2.02}, "Si": {"count": 1, "shortest_Å": 2.47, "mean_Å": 2.47}, "Zr": {"count": 6, "shortest_Å": 3.3, "mean_Å": 3.38}}, "charge_e": 1.0, "volume_Å³": 21.5, "moment_μB": 0.0, "atoms_near": "N 1.60 -0.67 -0.99; N 0.53 0.14 1.96; Si -1.71 -0.20 -1.77; N -0.81 2.47 0.23; Zr -0.34 2.09 2.53; Zr 0.80 -2.44 -2.11; Zr -0.52 2.65 -1.94; N 1.66 2.35 -1.74; Zr -2.89 1.69 0.39; N 2.75 1.62 1.23; Zr 2.65 -0.25 2.23; Zr 1.85 0.57 -2.94"}, "moving_most_across_the_top": "the guest", "at_the_end": {"neighbours": {"N": {"count": 2, "shortest_Å": 2.05, "mean_Å": 2.07}, "Si": {"count": 1, "shortest_Å": 2.52, "mean_Å": 2.52}, "Zr": {"count": 4, "shortest_Å": 3.05, "mean_Å": 3.3}}, "charge_e": 0.87, "volume_Å³": 22.2, "moment_μB": 0.0}, "jump_Å": 1.95, "neighbours_left_behind": 7, "other_atoms_that_moved_over_1_Å": [], "band": [[0.0, 0.0], [0.4, 0.09], [0.7, 0.14], [1.1, 0.39], [1.5, -0.01], [1.9, -0.35], [2.1, -0.16], [2.5, -0.39], [2.2, -0.12], [1.9, -0.35]], "band's_warnings": ["neb_end_point"], "other_bands'_tops_eV": ["0.39"], "moved_with_spin": false, "rise_in_the_cell's_pressure_from_start_to_top_GPa": 0.64, "estimated_change_at_a_relaxed_volume_eV": {"barrier": 0.01}}, "notes_on_the_results": {"doubts": ["At the end, the guest lies over 1 Å from its place in the hop of the host's own atom."]}}, {"hop": 3, "cell": 2, "between_sites_of": "Zr", "left_the_site": "With no vacancy beside it, the guest slid 2.0 Å off the site.", "no_binding": "The guest's places with and without the vacancy are 1.7 Å apart, so the difference between two sites might count as binding.", "doubts": ["Some of these results are doubtful; see the notes after them."], "substitution_energy_eV": {"PBEsol": 4.09, "RPBE": 3.9}, "barrier_of_the_host's_own_atom_eV": {"r²SCAN": 0.39, "PBEsol": 0.32, "RPBE": 0.45}, "vacancy's_formation_energy_with_no_guest_eV": {"r²SCAN": 4.47, "PBEsol": 4.95, "RPBE": 3.87}, "in_r²SCAN": {"with_no_vacancy": {"distance_from_the_site_Å": 2.0, "neighbours": {"N": {"count": 1, "shortest_Å": 2.1, "mean_Å": 2.1}, "Si": {"count": 2, "shortest_Å": 2.66, "mean_Å": 2.67}, "Zr": {"count": 5, "shortest_Å": 2.9, "mean_Å": 3.15}}, "charge_e": null, "moment_μB": 0.0, "cell's_moment_μB": 0.2}, "at_the_start": {"neighbours": {"N": {"count": 3, "shortest_Å": 1.99, "mean_Å": 2.08}, "Zr": {"count": 7, "shortest_Å": 2.82, "mean_Å": 3.24}}, "charge_e": 1.39, "volume_Å³": 18.1, "moment_μB": 0.0, "atoms_near": "N -0.47 -0.68 1.81; N 2.02 -0.46 0.23; N 0.35 2.00 0.78; Zr -1.86 -0.89 -1.92; N 0.13 -2.04 -2.14; Zr -0.27 1.19 2.82; N 1.57 1.46 -2.37; Zr 2.50 1.60 1.19; Zr 0.79 2.98 -1.18; Zr 1.67 -2.16 1.87; Zr 0.79 -0.28 -3.34; Si -3.44 0.59 0.03; N 1.07 -3.33 0.21; Zr 2.12 -2.48 -1.36"}, "at_the_top": {"neighbours": {"N": {"count": 2, "shortest_Å": 1.99, "mean_Å": 2.01}, "Zr": {"count": 6, "shortest_Å": 2.72, "mean_Å": 3.29}}, "charge_e": 1.14, "volume_Å³": 20.8, "moment_μB": 0.0, "cell's_moment_μB": 0.6, "atoms_near": "N -0.89 0.12 1.78; N 1.99 -0.01 0.38; Zr -1.73 -0.42 -2.05; N 0.34 -1.59 -2.29; N 0.55 2.76 0.87; N 1.23 -2.89 0.09; Zr 1.97 -1.86 1.79; Zr -0.19 1.77 2.75; Si -3.25 1.06 -0.09; Zr 2.55 2.01 1.17; Zr 2.29 -2.13 -1.54; Zr 0.99 0.19 -3.39; N -2.96 -1.64 -1.09; N 1.77 1.92 -2.41"}, "moving_most_across_the_top": "N, 2.0 Å from the guest", "at_the_end": {"neighbours": {"N": {"count": 3, "shortest_Å": 2.03, "mean_Å": 2.1}, "Zr": {"count": 6, "shortest_Å": 2.8, "mean_Å": 3.23}}, "charge_e": 1.6, "volume_Å³": 16.7, "moment_μB": 0.0}, "jump_Å": 2.47, "neighbours_left_behind": 7, "other_atoms_that_moved_over_1_Å": [], "band": [[0.0, 0.0], [0.5, 0.3], [1.1, -0.78], [0.9, -1.86], [1.0, -2.48], [1.3, -1.49], [1.7, 0.04], [1.6, -0.11], [1.7, -0.75], [2.2, -0.28], [2.5, -0.52]], "band's_warnings": ["neb_end_point"], "other_bands'_tops_eV": ["0.31"], "moved_with_spin": false, "rise_in_the_cell's_pressure_from_start_to_top_GPa": 0.33, "estimated_change_at_a_relaxed_volume_eV": {"barrier": -0.01}}, "notes_on_the_results": {"doubts": ["Between its ends the band dips 2.0 eV below both, so the barrier isn't that of leaving the lowest state on the way."]}}, {"hop": 4, "cell": 3, "between_sites_of": "Zr", "no_binding": "The guest's places with and without the vacancy are 1.5 Å apart, so the difference between two sites might count as binding.", "doubts": ["At the start, the guest lies over 1 Å from its place in the hop of the host's own atom.", "Some of these results are doubtful; see the notes after them."], "substitution_energy_eV": {"r²SCAN": 5.39, "PBEsol": 5.03, "RPBE": 4.84}, "barrier_of_the_host's_own_atom_eV": {"r²SCAN": 2.83, "PBEsol": 2.83, "RPBE": 2.58}, "vacancy's_formation_energy_with_no_guest_eV": {"r²SCAN": 5.22, "PBEsol": 5.4, "RPBE": 4.23}, "in_r²SCAN": {"with_no_vacancy": {"distance_from_the_site_Å": 0.2, "neighbours": {"N": {"count": 3, "shortest_Å": 2.04, "mean_Å": 2.11}, "Zr": {"count": 4, "shortest_Å": 3.18, "mean_Å": 3.33}}, "charge_e": 1.58, "volume_Å³": 20.0, "moment_μB": 0.0}, "at_the_start": {"neighbours": {"N": {"count": 3, "shortest_Å": 1.98, "mean_Å": 2.04}, "Zr": {"count": 3, "shortest_Å": 3.2, "mean_Å": 3.31}}, "charge_e": 1.59, "volume_Å³": 19.6, "moment_μB": 0.0, "cell's_moment_μB": 0.8, "atoms_near": "N 1.37 0.28 1.40; N -0.96 -1.57 0.86; N -1.24 1.62 0.50; Si -2.91 1.30 0.18; Zr -0.27 -0.13 -3.18; N -0.95 -2.05 -2.29; Zr -2.29 -2.27 -0.52; N -3.22 -0.22 -0.67; N 2.80 -0.51 -1.68; N 2.28 -2.45 0.74; Si 0.42 2.49 -2.36; Zr -0.02 3.40 0.63"}, "at_the_top": {"neighbours": {"N": {"count": 3, "shortest_Å": 1.98, "mean_Å": 2.05}, "Zr": {"count": 3, "shortest_Å": 3.18, "mean_Å": 3.25}}, "charge_e": 1.58, "volume_Å³": 19.4, "moment_μB": 0.0, "atoms_near": "N 1.39 0.21 1.39; N -0.96 -1.61 0.78; N -1.34 1.61 0.41; N 2.11 0.00 -2.14; Si -2.98 1.07 0.22; Zr -2.07 -2.30 -0.75; Zr 0.10 -0.02 -3.19; N -0.76 -2.01 -2.39; Zr -0.08 3.33 0.51; N -3.41 -0.44 -0.66; Si 0.13 2.82 -2.19; N 2.51 -2.49 0.66"}, "moving_most_across_the_top": "Si, 5.8 Å from the guest", "at_the_end": {"neighbours": {"N": {"count": 3, "shortest_Å": 2.07, "mean_Å": 2.11}, "Zr": {"count": 3, "shortest_Å": 3.23, "mean_Å": 3.45}}, "charge_e": 1.69, "volume_Å³": 18.1, "moment_μB": 0.0}, "jump_Å": 2.35, "neighbours_left_behind": 4, "other_atoms_that_moved_over_1_Å": ["N 1.7", "Si 1.7", "N 1.3", "Zr 1.1", "Zr 1.1", "N 1.1", "N 1.0"], "band": [[0.0, 0.0], [0.1, 0.2], [0.1, 0.46], [0.1, 1.4], [0.1, 1.71], [0.1, 1.64], [0.2, 1.46], [0.1, 1.02], [0.3, 1.29], [1.4, 1.45], [2.4, 0.24]], "moved_with_spin": false, "rise_in_the_cell's_pressure_from_start_to_top_GPa": 0.07, "estimated_change_at_a_relaxed_volume_eV": {"barrier": -0.01}}, "notes_on_the_results": {"doubts": ["The motion across the top is chiefly that of other atoms, so the barrier of the hopping atom's own step may differ.", "At the end, a host atom lies over 1 Å from its place in the hop of the host's own atom."]}}], "run_times": ["r²SCAN relaxations and elastic bands in our DFT code, for a hop into a vacancy, 4 runs (111 atoms): 23 to 46 s each on one H200.", "searches for lower electronic states, and single points in r²SCAN, PBEsol and RPBE, in our DFT code, 7 runs (111 to 112 atoms): 25 to 129 s each on one H200.", "a search for paths on the learned potential PET-MAD-S 1.6, 4 runs (111 atoms): 662 to 909 s each on 4 vCPUs (AMD EPYC).", "r²SCAN relaxations and elastic bands in our DFT code, for a hop into a vacancy, 4 runs (111 atoms): 41 to 109 s each on one H100.", "searches for lower electronic states, and single points in r²SCAN, PBEsol and RPBE, in our DFT code, 8 runs (111 to 112 atoms): 29 to 117 s each on one H100.", "r²SCAN relaxations in our DFT code, of a guest on the host's site, 4 runs (112 atoms): 154 to 214 s each on 8 vCPUs (AMD EPYC 9755).", "r²SCAN relaxation of an element's crystal in our DFT code, 2 runs (2 atoms): 12 to 18 s each on 8 vCPUs (AMD EPYC).", "PBEsol relaxation of an element's crystal in our DFT code, 2 runs (2 atoms): 8 to 12 s each on 8 vCPUs (AMD EPYC).", "RPBE relaxation of an element's crystal in our DFT code, 2 runs (2 atoms): 9 to 16 s each on 8 vCPUs (AMD EPYC)."]}